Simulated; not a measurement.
{"formula": "YbPdIn4", "space_group": "Cmcm", "property": "optical response and colour of a metal", "method": {"name": "r²SCAN", "program": "dft", "known_error": "In our tests on 21 metals, its reflectance near 633 nm missed the measured one by 4 percentage points in the median, but by 19 to 28 in copper, TiN and AuAl₂, and in an earlier test by 38 in VN."}, "notes": ["The spectrum is that of independent particles, without local fields or spin–orbit coupling. The free electrons' damping isn't calculated, but taken as 0.1 eV. The transitions between bands are smeared by 0.1 eV, and their lifetimes, which would smooth peaks and dips, are left out.", "A reflectance is a flat surface's at normal incidence, and the colour is that of its mirror reflection in daylight. They and ε are means over polarisations. The film is free-standing and has that mean ε, and the sunlight is AM1.5G. The sphere is far smaller than the wavelength, and a value for a range is a mean over photon energy.", "Correlation, which makes the electrons of a narrow f band heavier, is left out, so the real plasma energies are probably lower. r²SCAN misplaces the f levels of Yb, so the transitions from or to them are unreliable.", "The lowest plasmon is taken as the first energy at which ε₁ rises through zero with an ε₂ under 2, or under 5 if that zero is sharp. The strongest peak of energy loss can lie far higher. Over 8 eV ε₁ often grazes zero, so the plasmon can be many eV wide, and another zero could have counted. Its energy hasn't been tested against measurement.", "The remaining notes are on the crystal's structure and ground state.", "r²SCAN binds trivalent Yb too weakly, by about 0.6 eV for each Yb atom beyond its usual error, and divalent YbCl₂ by 0.4, in our tests against measurement. It also puts Yb's filled 4f levels too high, which narrows the gap of a compound of divalent Yb or closes it."], "caution": "The crystal's structure or ground state is in some doubt; see the notes after the results.", "structure": {"cell": {"a": 4.457, "b": 16.628, "c": 7.51}, "sites": [["Yb", "4c", 0, 0.3729, 0.25], ["Pd", "4c", 0, 0.7265, 0.25], ["In", "4a", 0, 0, 0], ["In", "4c", 0, 0.5647, 0.25], ["In", "8f", 0, 0.1821, 0.0481]], "relaxed_in": "r²SCAN", "starting_structure": "a calculated one from the Materials Project"}, "values": {"unscreened_plasma_energy_of_free_electrons_eV": 4.54, "least_unscreened_plasma_energy_over_polarisations_eV": 3.69, "polarisation_of_plasmon_and_onset": "along a", "lowest_plasmon_eV": 11.87, "interband_onset_eV": null, "reflectance_percent": {"450 nm": 66, "550 nm": 68, "633 nm": 68, "650 nm": 68}, "permittivity_at_633_nm": {"ε1": -12, "ε2": 27}, "interband_ε2": {"0.5 eV": 116, "0.75 eV": 57, "1 eV": 38, "1.25 eV": 38, "1.5 eV": 33, "2 eV": 26, "3 eV": 11, "5 eV": 4.4}, "plasmonic_quality_−ε1/ε2_at_633_nm": 0.46, "colour_CIELAB": {"L*": 86, "a*": 0, "b*": 1, "C*": 1}, "sunlight_absorbed_by_an_opaque_piece_percent": 31, "daylight_through_a_10_nm_film_percent": 18, "width_of_hyperbolic_range_eV": 0.0, "absorption_of_a_small_sphere_in_water_um2_per_um3": {"400 to 700 nm": 14, "700 to 1350 nm": 3.8}, "mean_interband_ε2_from_800_to_2500_nm": 50}, "ground_state": {"method": "r²SCAN", "program": "dft", "energy_above_hull_meV_per_atom": 16, "magnetic_order": "none"}, "notes_on_the_results": {"notes": ["The free electrons' plasma energy is 4.54 eV (5.3 along a, 3.7 along b and 4.5 along c). The plasmon is given for light polarised along a, where the crystal conducts best. With the transitions between bands, the lowest plasmon lies at 11.87 eV, where that polarisation's ε₁ rises through zero and ε₂, with the free electrons' part, is 0.51.", "For light polarised along a, the ε₂ of the transitions between bands is already over 1 at 0.3 eV, the lowest energy that is looked at, so no onset is given. A clear window, in which it stays under 1 just above the plasmon, is looked for only where the plasmon lies under 5 eV.", "At 633 nm, depending on the polarisation, it reflects 65% along a, 67% along b and 72% along c, a contrast of 7 points.", "The absorption of a small sphere of it in water has no strong, clear peak between 0.5 and 5 eV, but rises to 121 μm² per μm³ by 5 eV. The sphere's plasmon needs ε₁ near −3.5 and a small ε₂.", "From 1.15 eV to 1.31 eV, ε₁ is negative for one polarisation and positive for another. But to count as hyperbolic it has to be larger in size than ε₂ in both, and no such range is 0.05 eV wide. Within that stretch it comes nearest at 1.24 eV, where ε is −20 + 31i along a, 1.1 + 41i along b and −6.5 + 45i along c.", "The remaining notes are on the crystal's structure and ground state.", "Spin–orbit coupling takes the ground state's density of states at the Fermi level from 0.46 to 0.81 per eV per atom. So large a change may come from a sharp peak, and is then unreliable."]}, "run_times": {"this_property": ["r²SCAN single point with independent-particle optics (12 atoms, 240 k-points, 98 empty bands): 52 min on 4 vCPUs (AMD EPYC)."]}}